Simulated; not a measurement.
{"series": "A molecule breaks one of a surface atom's bonds (the etchant: HF; the surface: α-cristobalite SiO₂(101) with 4.9 single silanols per nm²; the site: 1; the bond: to *O (a back bond); the atom's end groups: F; the atom's bonds to the solid: 3; the strain, in %: 2)", "what_changes": "the proton's relay", "about": "These values are gathered from the members' own records, and the series may have further members that aren't given here. A pair of members is compared in the methods that have both. The methods disagree on it if two put it in opposite orders, each by more than any stated margin, and it's otherwise too close to tell if one is within that margin. Signs are counted likewise. A percentage is null where the mean size is within the margin. Agreement between methods doesn't show that they're right.", "quantities": [{"quantity": "the barrier from the lowest earlier minimum on the surface to the saddle, in eV", "methods_and_checks": ["Plane-wave PAW DFT on slabs in VASP 6.6.1, with no zero-point terms. A learned potential proposed the structures, r²SCAN+rVV10 converged them, and any other method is a single point on those. Where 17 saddles from the same search were set against experiments, mostly for small molecules on silicon and metals, r²SCAN+rVV10's energy from the gas was off by 0.38 eV on average (70% of their mean size), and too low in 16. Against seven measured activation energies of eliminations from silanes, halodisilanes and germanes in the gas, r²SCAN+rVV10 with zero-point terms was off by 0.18 eV on average (8%), and missed our mark on the changes between like reactions (0.28 eV off, or about 100% of their mean size). On those molecules ωB97M-V (7%) and CCSD(T) (5%) met our marks. The highest step of one atom's removal didn't predict the measured activation energies of eight whole etches of Si and SiO₂, and missed our mark. Three of those, all by halogens or their atoms, had a stage for which no path to a stable product was found, and the other five were off by 0.8 eV on average (about 80%). These checks, and any counts of repeated searches, are from calculations in our DFT code, another code. The quickest 26 of 28 steps that were searched afresh in both codes had the same sort of outcome, though in one a search found only a part of the path. Their r²SCAN+rVV10 barriers and other energies differed by a mean 0.018 eV (under 2%), and by at most 0.05 eV but for two reaction energies (0.13 and 0.28 eV), whose searches probably found different products. The other 2 weren't compared. RPBE has no dispersion term, so can put a state that dispersion binds, as it does a large adsorbed molecule, far too high. The methods' agreement is therefore also counted without it. A value “on a cluster” is a hybrid's on the slab, corrected to the named method on a cluster that is cut from it, and so isn't independent of that hybrid's."], "members": [{"member": "H₂O", "note": "Its own record lists a doubt.", "r²SCAN+rVV10": 1.14, "CCSD(T) on a cluster": 1.38, "HSE06-D3(BJ)": 1.32, "rev-vdW-DF2": 1.16, "RPBE": 1.49, "ωB97M-V on a cluster": 1.25}, {"member": "none", "note": "Its own record lists a doubt.", "r²SCAN+rVV10": 1.53, "CCSD(T) on a cluster": 1.77, "HSE06-D3(BJ)": 1.63, "rev-vdW-DF2": 1.46, "RPBE": 1.54, "ωB97M-V on a cluster": 1.64}], "agreement": {"margin": 0.03, "all methods but CCSD(T) on a cluster and RPBE and ωB97M-V on a cluster": {"on_each_member's_sign": {"agree": 2, "disagree": 0}, "on_each_pair's_order": {"agree": 1, "disagree": 0}}, "all methods": {"on_each_member's_sign": {"agree": 2, "disagree": 0}, "on_each_pair's_order": {"agree": 1, "disagree": 0}}, "HSE06-D3(BJ) against r²SCAN+rVV10": {"on_each_member's_sign": {"agree": 2, "disagree": 0}, "on_each_pair's_order": {"agree": 1, "disagree": 0}, "mean_difference": 0.14, "mean_absolute_difference_as_percent_of_the_mean_size": 10.5, "mean_absolute_difference_in_changes_between_members_as_percent_of_their_mean_size": 20.5}, "rev-vdW-DF2 against r²SCAN+rVV10": {"on_each_member's_sign": {"agree": 2, "disagree": 0}, "on_each_pair's_order": {"agree": 1, "disagree": 0}, "mean_difference": -0.025, "mean_absolute_difference_as_percent_of_the_mean_size": 3.4, "mean_absolute_difference_in_changes_between_members_as_percent_of_their_mean_size": 23.1}, "CCSD(T) on a cluster against r²SCAN+rVV10": {"on_each_member's_sign": {"agree": 2, "disagree": 0}, "on_each_pair's_order": {"agree": 1, "disagree": 0}, "mean_difference": 0.24, "mean_absolute_difference_as_percent_of_the_mean_size": 18.0, "mean_absolute_difference_in_changes_between_members_as_percent_of_their_mean_size": 0.0}, "RPBE against r²SCAN+rVV10": {"on_each_member's_sign": {"agree": 2, "disagree": 0}, "on_each_pair's_order": {"agree": 1, "disagree": 0}, "mean_difference": 0.18, "mean_absolute_difference_as_percent_of_the_mean_size": 13.5, "mean_absolute_difference_in_changes_between_members_as_percent_of_their_mean_size": 87.2}, "ωB97M-V on a cluster against r²SCAN+rVV10": {"on_each_member's_sign": {"agree": 2, "disagree": 0}, "on_each_pair's_order": {"agree": 1, "disagree": 0}, "mean_difference": 0.11, "mean_absolute_difference_as_percent_of_the_mean_size": 8.2, "mean_absolute_difference_in_changes_between_members_as_percent_of_their_mean_size": 0.0}}}, {"quantity": "the largest rise on the whole way from the reactants to the products, any desorption included, in eV", "methods_and_checks": ["Plane-wave PAW DFT on slabs in VASP 6.6.1, with no zero-point terms. A learned potential proposed the structures, r²SCAN+rVV10 converged them, and any other method is a single point on those. Where 17 saddles from the same search were set against experiments, mostly for small molecules on silicon and metals, r²SCAN+rVV10's energy from the gas was off by 0.38 eV on average (70% of their mean size), and too low in 16. Against seven measured activation energies of eliminations from silanes, halodisilanes and germanes in the gas, r²SCAN+rVV10 with zero-point terms was off by 0.18 eV on average (8%), and missed our mark on the changes between like reactions (0.28 eV off, or about 100% of their mean size). On those molecules ωB97M-V (7%) and CCSD(T) (5%) met our marks. The highest step of one atom's removal didn't predict the measured activation energies of eight whole etches of Si and SiO₂, and missed our mark. Three of those, all by halogens or their atoms, had a stage for which no path to a stable product was found, and the other five were off by 0.8 eV on average (about 80%). These checks, and any counts of repeated searches, are from calculations in our DFT code, another code. The quickest 26 of 28 steps that were searched afresh in both codes had the same sort of outcome, though in one a search found only a part of the path. Their r²SCAN+rVV10 barriers and other energies differed by a mean 0.018 eV (under 2%), and by at most 0.05 eV but for two reaction energies (0.13 and 0.28 eV), whose searches probably found different products. The other 2 weren't compared. RPBE has no dispersion term, so can put a state that dispersion binds, as it does a large adsorbed molecule, far too high. The methods' agreement is therefore also counted without it. A value “on a cluster” is a hybrid's on the slab, corrected to the named method on a cluster that is cut from it, and so isn't independent of that hybrid's."], "members": [{"member": "H₂O", "note": "Its own record lists a doubt. It includes the relay's own desorption. In r²SCAN+rVV10 its surface after the step lies 0.28 eV above the lowest product found, so a better way to the gas may need up to that much less.", "r²SCAN+rVV10": 1.18, "CCSD(T) on a cluster": 1.38, "HSE06-D3(BJ)": 1.32, "rev-vdW-DF2": 1.27, "RPBE": 1.49, "ωB97M-V on a cluster": 1.25}, {"member": "none", "note": "Its own record lists a doubt.", "r²SCAN+rVV10": 1.53, "CCSD(T) on a cluster": 1.77, "HSE06-D3(BJ)": 1.63, "rev-vdW-DF2": 1.46, "RPBE": 1.54, "ωB97M-V on a cluster": 1.64}], "agreement": {"margin": 0.03, "all methods but CCSD(T) on a cluster and RPBE and ωB97M-V on a cluster": {"on_each_member's_sign": {"agree": 2, "disagree": 0}, "on_each_pair's_order": {"agree": 1, "disagree": 0}}, "all methods": {"on_each_member's_sign": {"agree": 2, "disagree": 0}, "on_each_pair's_order": {"agree": 1, "disagree": 0}}, "HSE06-D3(BJ) against r²SCAN+rVV10": {"on_each_member's_sign": {"agree": 2, "disagree": 0}, "on_each_pair's_order": {"agree": 1, "disagree": 0}, "mean_difference": 0.12, "mean_absolute_difference_as_percent_of_the_mean_size": 8.9, "mean_absolute_difference_in_changes_between_members_as_percent_of_their_mean_size": 11.4}, "rev-vdW-DF2 against r²SCAN+rVV10": {"on_each_member's_sign": {"agree": 2, "disagree": 0}, "on_each_pair's_order": {"agree": 1, "disagree": 0}, "mean_difference": 0.01, "mean_absolute_difference_as_percent_of_the_mean_size": 5.9, "mean_absolute_difference_in_changes_between_members_as_percent_of_their_mean_size": 45.7}, "CCSD(T) on a cluster against r²SCAN+rVV10": {"on_each_member's_sign": {"agree": 2, "disagree": 0}, "on_each_pair's_order": {"agree": 1, "disagree": 0}, "mean_difference": 0.22, "mean_absolute_difference_as_percent_of_the_mean_size": 16.2, "mean_absolute_difference_in_changes_between_members_as_percent_of_their_mean_size": 11.4}, "RPBE against r²SCAN+rVV10": {"on_each_member's_sign": {"agree": 2, "disagree": 0}, "on_each_pair's_order": {"agree": 1, "disagree": 0}, "mean_difference": 0.16, "mean_absolute_difference_as_percent_of_the_mean_size": 11.8, "mean_absolute_difference_in_changes_between_members_as_percent_of_their_mean_size": 85.7}, "ωB97M-V on a cluster against r²SCAN+rVV10": {"on_each_member's_sign": {"agree": 2, "disagree": 0}, "on_each_pair's_order": {"agree": 1, "disagree": 0}, "mean_difference": 0.09, "mean_absolute_difference_as_percent_of_the_mean_size": 6.6, "mean_absolute_difference_in_changes_between_members_as_percent_of_their_mean_size": 11.4}}}, {"quantity": "the saddle's energy from the gas, in eV", "methods_and_checks": ["Plane-wave PAW DFT on slabs in VASP 6.6.1, with no zero-point terms. A learned potential proposed the structures, r²SCAN+rVV10 converged them, and any other method is a single point on those. Where 17 saddles from the same search were set against experiments, mostly for small molecules on silicon and metals, r²SCAN+rVV10's energy from the gas was off by 0.38 eV on average (70% of their mean size), and too low in 16. Against seven measured activation energies of eliminations from silanes, halodisilanes and germanes in the gas, r²SCAN+rVV10 with zero-point terms was off by 0.18 eV on average (8%), and missed our mark on the changes between like reactions (0.28 eV off, or about 100% of their mean size). On those molecules ωB97M-V (7%) and CCSD(T) (5%) met our marks. The highest step of one atom's removal didn't predict the measured activation energies of eight whole etches of Si and SiO₂, and missed our mark. Three of those, all by halogens or their atoms, had a stage for which no path to a stable product was found, and the other five were off by 0.8 eV on average (about 80%). These checks, and any counts of repeated searches, are from calculations in our DFT code, another code. The quickest 26 of 28 steps that were searched afresh in both codes had the same sort of outcome, though in one a search found only a part of the path. Their r²SCAN+rVV10 barriers and other energies differed by a mean 0.018 eV (under 2%), and by at most 0.05 eV but for two reaction energies (0.13 and 0.28 eV), whose searches probably found different products. The other 2 weren't compared. RPBE has no dispersion term, so can put a state that dispersion binds, as it does a large adsorbed molecule, far too high. The methods' agreement is therefore also counted without it. A value “on a cluster” is a hybrid's on the slab, corrected to the named method on a cluster that is cut from it, and so isn't independent of that hybrid's."], "members": [{"member": "H₂O", "note": "Its own record lists a doubt.", "r²SCAN+rVV10": -0.21, "CCSD(T) on a cluster": 0.2, "HSE06-D3(BJ)": 0.03, "rev-vdW-DF2": -0.09, "RPBE": 0.73, "ωB97M-V on a cluster": 0.02}, {"member": "none", "note": "Its own record lists a doubt.", "r²SCAN+rVV10": 0.78, "CCSD(T) on a cluster": 1.06, "HSE06-D3(BJ)": 0.92, "rev-vdW-DF2": 0.78, "RPBE": 1.14, "ωB97M-V on a cluster": 0.93}], "agreement": {"margin": 0.03, "all methods but CCSD(T) on a cluster and RPBE and ωB97M-V on a cluster": {"on_each_member's_sign": {"agree": 1, "disagree": 0, "too_close_to_tell": 1}, "on_each_pair's_order": {"agree": 1, "disagree": 0}}, "all methods": {"on_each_member's_sign": {"agree": 1, "disagree": 1}, "on_each_pair's_order": {"agree": 1, "disagree": 0}}, "HSE06-D3(BJ) against r²SCAN+rVV10": {"on_each_member's_sign": {"agree": 1, "disagree": 0, "too_close_to_tell": 1}, "on_each_pair's_order": {"agree": 1, "disagree": 0}, "mean_difference": 0.19, "mean_absolute_difference_as_percent_of_the_mean_size": 38.4, "mean_absolute_difference_in_changes_between_members_as_percent_of_their_mean_size": 10.1}, "rev-vdW-DF2 against r²SCAN+rVV10": {"on_each_member's_sign": {"agree": 2, "disagree": 0}, "on_each_pair's_order": {"agree": 1, "disagree": 0}, "mean_difference": 0.06, "mean_absolute_difference_as_percent_of_the_mean_size": 12.1, "mean_absolute_difference_in_changes_between_members_as_percent_of_their_mean_size": 12.1}, "CCSD(T) on a cluster against r²SCAN+rVV10": {"on_each_member's_sign": {"agree": 1, "disagree": 1}, "on_each_pair's_order": {"agree": 1, "disagree": 0}, "mean_difference": 0.345, "mean_absolute_difference_as_percent_of_the_mean_size": 69.7, "mean_absolute_difference_in_changes_between_members_as_percent_of_their_mean_size": 13.1}, "RPBE against r²SCAN+rVV10": {"on_each_member's_sign": {"agree": 1, "disagree": 1}, "on_each_pair's_order": {"agree": 1, "disagree": 0}, "mean_difference": 0.65, "mean_absolute_difference_as_percent_of_the_mean_size": 131.3, "mean_absolute_difference_in_changes_between_members_as_percent_of_their_mean_size": 58.6}, "ωB97M-V on a cluster against r²SCAN+rVV10": {"on_each_member's_sign": {"agree": 1, "disagree": 0, "too_close_to_tell": 1}, "on_each_pair's_order": {"agree": 1, "disagree": 0}, "mean_difference": 0.19, "mean_absolute_difference_as_percent_of_the_mean_size": 38.4, "mean_absolute_difference_in_changes_between_members_as_percent_of_their_mean_size": 8.1}}}, {"quantity": "the adsorption energy, in eV", "methods_and_checks": ["Plane-wave PAW DFT on slabs in VASP 6.6.1, with no zero-point terms. A learned potential proposed the structures, r²SCAN+rVV10 converged them, and any other method is a single point on those. Where 17 saddles from the same search were set against experiments, mostly for small molecules on silicon and metals, r²SCAN+rVV10's energy from the gas was off by 0.38 eV on average (70% of their mean size), and too low in 16. Against seven measured activation energies of eliminations from silanes, halodisilanes and germanes in the gas, r²SCAN+rVV10 with zero-point terms was off by 0.18 eV on average (8%), and missed our mark on the changes between like reactions (0.28 eV off, or about 100% of their mean size). On those molecules ωB97M-V (7%) and CCSD(T) (5%) met our marks. The highest step of one atom's removal didn't predict the measured activation energies of eight whole etches of Si and SiO₂, and missed our mark. Three of those, all by halogens or their atoms, had a stage for which no path to a stable product was found, and the other five were off by 0.8 eV on average (about 80%). These checks, and any counts of repeated searches, are from calculations in our DFT code, another code. The quickest 26 of 28 steps that were searched afresh in both codes had the same sort of outcome, though in one a search found only a part of the path. Their r²SCAN+rVV10 barriers and other energies differed by a mean 0.018 eV (under 2%), and by at most 0.05 eV but for two reaction energies (0.13 and 0.28 eV), whose searches probably found different products. The other 2 weren't compared. RPBE has no dispersion term, so can put a state that dispersion binds, as it does a large adsorbed molecule, far too high. The methods' agreement is therefore also counted without it. A value “on a cluster” is a hybrid's on the slab, corrected to the named method on a cluster that is cut from it, and so isn't independent of that hybrid's."], "members": [{"member": "H₂O", "note": "Its own record lists a doubt.", "r²SCAN+rVV10": -1.35, "CCSD(T) on a cluster": -1.18, "HSE06-D3(BJ)": -1.28, "rev-vdW-DF2": -1.25, "RPBE": -0.76, "ωB97M-V on a cluster": -1.24}, {"member": "none", "note": "Its own record lists a doubt.", "r²SCAN+rVV10": -0.75, "CCSD(T) on a cluster": -0.7, "HSE06-D3(BJ)": -0.71, "rev-vdW-DF2": -0.68, "RPBE": -0.4, "ωB97M-V on a cluster": -0.71}], "agreement": {"margin": 0.03, "all methods but CCSD(T) on a cluster and RPBE and ωB97M-V on a cluster": {"on_each_member's_sign": {"agree": 2, "disagree": 0}, "on_each_pair's_order": {"agree": 1, "disagree": 0}}, "all methods": {"on_each_member's_sign": {"agree": 2, "disagree": 0}, "on_each_pair's_order": {"agree": 1, "disagree": 0}}, "HSE06-D3(BJ) against r²SCAN+rVV10": {"on_each_member's_sign": {"agree": 2, "disagree": 0}, "on_each_pair's_order": {"agree": 1, "disagree": 0}, "mean_difference": 0.055, "mean_absolute_difference_as_percent_of_the_mean_size": 5.2, "mean_absolute_difference_in_changes_between_members_as_percent_of_their_mean_size": 5.0}, "rev-vdW-DF2 against r²SCAN+rVV10": {"on_each_member's_sign": {"agree": 2, "disagree": 0}, "on_each_pair's_order": {"agree": 1, "disagree": 0}, "mean_difference": 0.085, "mean_absolute_difference_as_percent_of_the_mean_size": 8.1, "mean_absolute_difference_in_changes_between_members_as_percent_of_their_mean_size": 5.0}, "CCSD(T) on a cluster against r²SCAN+rVV10": {"on_each_member's_sign": {"agree": 2, "disagree": 0}, "on_each_pair's_order": {"agree": 1, "disagree": 0}, "mean_difference": 0.11, "mean_absolute_difference_as_percent_of_the_mean_size": 10.5, "mean_absolute_difference_in_changes_between_members_as_percent_of_their_mean_size": 20.0}, "RPBE against r²SCAN+rVV10": {"on_each_member's_sign": {"agree": 2, "disagree": 0}, "on_each_pair's_order": {"agree": 1, "disagree": 0}, "mean_difference": 0.47, "mean_absolute_difference_as_percent_of_the_mean_size": 44.8, "mean_absolute_difference_in_changes_between_members_as_percent_of_their_mean_size": 40.0}, "ωB97M-V on a cluster against r²SCAN+rVV10": {"on_each_member's_sign": {"agree": 2, "disagree": 0}, "on_each_pair's_order": {"agree": 1, "disagree": 0}, "mean_difference": 0.075, "mean_absolute_difference_as_percent_of_the_mean_size": 7.1, "mean_absolute_difference_in_changes_between_members_as_percent_of_their_mean_size": 11.7}}}, {"quantity": "the reaction energy, in eV", "methods_and_checks": ["Plane-wave PAW DFT on slabs in VASP 6.6.1, with no zero-point terms. A learned potential proposed the structures, r²SCAN+rVV10 converged them, and any other method is a single point on those. Where 17 saddles from the same search were set against experiments, mostly for small molecules on silicon and metals, r²SCAN+rVV10's energy from the gas was off by 0.38 eV on average (70% of their mean size), and too low in 16. Against seven measured activation energies of eliminations from silanes, halodisilanes and germanes in the gas, r²SCAN+rVV10 with zero-point terms was off by 0.18 eV on average (8%), and missed our mark on the changes between like reactions (0.28 eV off, or about 100% of their mean size). On those molecules ωB97M-V (7%) and CCSD(T) (5%) met our marks. The highest step of one atom's removal didn't predict the measured activation energies of eight whole etches of Si and SiO₂, and missed our mark. Three of those, all by halogens or their atoms, had a stage for which no path to a stable product was found, and the other five were off by 0.8 eV on average (about 80%). These checks, and any counts of repeated searches, are from calculations in our DFT code, another code. The quickest 26 of 28 steps that were searched afresh in both codes had the same sort of outcome, though in one a search found only a part of the path. Their r²SCAN+rVV10 barriers and other energies differed by a mean 0.018 eV (under 2%), and by at most 0.05 eV but for two reaction energies (0.13 and 0.28 eV), whose searches probably found different products. The other 2 weren't compared. RPBE has no dispersion term, so can put a state that dispersion binds, as it does a large adsorbed molecule, far too high. The methods' agreement is therefore also counted without it. A value “on a cluster” is a hybrid's on the slab, corrected to the named method on a cluster that is cut from it, and so isn't independent of that hybrid's. A relay comes back unchanged, so it can't change this energy. Any differences here only show which forms of the surface and the product each case's search found."], "members": [{"member": "H₂O", "note": "Its own record lists a doubt. It's to the lowest product found, which is at another bond or site than the path. The path's own is -0.17 eV in r²SCAN+rVV10.", "r²SCAN+rVV10": -0.45, "HSE06-D3(BJ)": -0.28, "rev-vdW-DF2": -0.34, "RPBE": -0.05}, {"member": "none", "note": "Its own record lists a doubt. It's to the lowest product found, which is at another bond or site than the path. The path's own is -0.20 eV in r²SCAN+rVV10.", "r²SCAN+rVV10": -0.45, "HSE06-D3(BJ)": -0.29, "rev-vdW-DF2": -0.34, "RPBE": -0.05}], "agreement": {"margin": 0.03, "all methods but RPBE": {"on_each_member's_sign": {"agree": 2, "disagree": 0}, "on_each_pair's_order": {"agree": 0, "disagree": 0, "too_close_to_tell": 1}}, "all methods": {"on_each_member's_sign": {"agree": 2, "disagree": 0}, "on_each_pair's_order": {"agree": 0, "disagree": 0, "too_close_to_tell": 1}}, "HSE06-D3(BJ) against r²SCAN+rVV10": {"on_each_member's_sign": {"agree": 2, "disagree": 0}, "on_each_pair's_order": {"agree": 0, "disagree": 0, "too_close_to_tell": 1}, "mean_difference": 0.165, "mean_absolute_difference_as_percent_of_the_mean_size": 36.7, "mean_absolute_difference_in_changes_between_members_as_percent_of_their_mean_size": null}, "rev-vdW-DF2 against r²SCAN+rVV10": {"on_each_member's_sign": {"agree": 2, "disagree": 0}, "on_each_pair's_order": {"agree": 0, "disagree": 0, "too_close_to_tell": 1}, "mean_difference": 0.11, "mean_absolute_difference_as_percent_of_the_mean_size": 24.4, "mean_absolute_difference_in_changes_between_members_as_percent_of_their_mean_size": null}, "RPBE against r²SCAN+rVV10": {"on_each_member's_sign": {"agree": 2, "disagree": 0}, "on_each_pair's_order": {"agree": 0, "disagree": 0, "too_close_to_tell": 1}, "mean_difference": 0.4, "mean_absolute_difference_as_percent_of_the_mean_size": 88.9, "mean_absolute_difference_in_changes_between_members_as_percent_of_their_mean_size": null}}}]}